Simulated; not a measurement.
{"formula": "Ta7Co6", "space_group": "R-3m", "property": "relaxed structure and formation energy", "method": {"name": "r²SCAN", "program": "dft", "known_error": "On magnetic metals in our tests, it missed measured formation enthalpies by 0.08 eV per atom and volumes by 2% on average."}, "notes": ["A learned potential took the relaxation's first steps, and DFT finished it. No distortion of lower symmetry was looked for, except any that an order of spins or orbitals brings, so the crystal may be unstable against one.", "The values with spin–orbit coupling rest on a further run, with no atom moved and the spins started along c. All the others leave it out.", "The hull is built from a list of measured and predicted phases of these elements, in the same method. Most of those were relaxed by a learned potential and then loosely by DFT, which in a few left the potential's cell as it was.", "In our tests the cohesive energies of 22 transition metals missed by 0.4 eV per atom on average, and a compound carries its elements' errors in proportion.", "The states at the Fermi level are averaged over about 0.1 eV.", "A label such as Ta1 counts that element's sites, in the structure's order.", "The formation energy is relative to bcc Ta and ferromagnetic fcc Co (lower in r²SCAN than its usual form).", "Our list of phases has no other structure of this formula, so none was compared.", "r²SCAN puts the magnetic metals Cr, Fe and Co too low in energy beside many of their compounds, so one that has been made can seem unstable, most of all where that element is among its competing phases. In our tests, the formation energies of CoSb, Co₂P, Zr₂Co, HfCo₂, FeGe, FeSi and Cr₃Si lay about 0.1 to 0.2 eV per atom above measured ones, but those of Pt's alloys with Cr or Fe (CrPt₃, FePt, FePt₃ and Fe₃Pt) lay about as far below."], "caution": "Some of these results are doubtful; see the notes after them.", "values": {"formation_energy_eV_per_atom": -0.15, "energy_above_hull_meV_per_atom": 51, "cohesive_energy_eV_per_atom": 6.62, "band_gap_eV": 0.0, "states_at_fermi_level_per_eV_per_atom": 0.94, "unenhanced_sommerfeld_coefficient_mJ_per_K2_per_mol_of_atoms": 2.22, "density_g_per_cm3": 14.62, "volume_Å3_per_atom": 14.15, "magnetic_order": "ferrimagnetic", "kind_of_order_is_decided_in_this_method": false, "net_moment_μB_per_formula_unit": 1.02, "formation_energy_with_spin_orbit_eV_per_atom": -0.157, "band_gap_with_spin_orbit_eV": 0.0, "states_at_fermi_level_with_spin_orbit_per_eV_per_atom": 0.96, "dimensions_of_bonding": 3, "is_polar": false, "nearest_neighbours_Å": {"Co–Co": 2.41, "Ta–Co": 2.51, "Ta–Ta": 2.6}, "neighbours": {"Ta1": "6 Co at 2.51 Å and 6 Ta at 2.87 Å [icosahedron]", "Ta2": "6 Co (3 at 2.71 and 3 at 2.72 Å) and 9 Ta (3 at 2.85, 3 at 3.13 and 3 at 3.15 Å)", "Ta3": "7 Ta (1 at 2.72, 3 at 2.87 and 3 at 2.93 Å) and 9 Co (3 at 2.75 and 6 at 3.01 Å)", "Ta4": "8 Ta (2 at 2.60 to 2.72 and 6 at 3.13 to 3.15 Å) and 6 Co at 2.67 Å", "Co": "4 Co (2 at 2.41 and 2 at 2.53 Å) and 8 Ta at 2.51 to 3.01 Å [icosahedron]"}, "lowest_mixture_of_other_formulas": [{"formula": "TaCo", "space_group": "Pm-3m", "share_of_atoms": 0.769, "formation_energy_eV_per_atom": -0.207, "structure_is_from": "the Materials Project"}, {"formula": "Ta2Co", "space_group": "I4/mcm", "share_of_atoms": 0.231, "formation_energy_eV_per_atom": -0.18, "structure_is_from": "the Materials Project"}], "energy_above_that_mixture_meV_per_atom": 51}, "structure": {"cell": {"a": 4.94, "c": 26.122}, "sites": [["Ta", "3a", 0, 0, 0], ["Ta", "6c", 0, 0, 0.1658], ["Ta", "6c", 0, 0, 0.346], ["Ta", "6c", 0, 0, 0.4501], ["Co", "18h", 0.1627, 0.8373, 0.7449]], "relaxed_in": "r²SCAN", "before_relaxation": {"source": "a calculated one from the Materials Project", "space_group": "R-3m", "cell": {"a": 4.952, "c": 26.175}, "sites": [["Ta", "3a", 0, 0, 0], ["Ta", "6c", 0, 0, 0.1668], ["Ta", "6c", 0, 0, 0.3457], ["Ta", "6c", 0, 0, 0.4509], ["Co", "18h", 0.1628, 0.8372, 0.7442]]}}, "notes_on_the_results": {"notes": ["The relaxed crystal is itself among the listed phases, one from the Materials Project, and the Materials Project or the COD lists a sample in its space group.", "The magnetic order is undecided, since the lowest states are too close to rank with confidence. DFT often gives a metal weak moments that the real one lacks, so this one's may not be real.", "In its magnetic order, a distortion strains the crystal by up to 0.6%, which is averaged out in the structure that is given."]}, "run_times": {"relaxation_and_ground_state": ["r²SCAN single point, 4 runs (13 atoms): from 18 s (196 k-points, light settings) to 5.4 min (50 k-points, spin-polarised) on 4 vCPUs (AMD EPYC), summing to 6.7 min.", "r²SCAN single point, 14 runs (spin-polarised): from 47 s to 6.6 min (both of those: 13 atoms, 196 k-points, light settings) on 16 vCPUs, summing to 45 min.", "r²SCAN relaxation, 5 runs: from 45 s (13 atoms, 256 k-points, 6 steps) to 18 min (13 atoms, 256 k-points, spin-polarised, 5 steps) on 16 vCPUs (AMD EPYC), summing to 38 min.", "r²SCAN single point with band energies (13 atoms, 500 k-points, bands at 339 k-points, spin-polarised): 1.7 min on 16 vCPUs (AMD EPYC).", "r²SCAN single point with density of states (13 atoms, 108 k-points, 864-point k-mesh for the density of states, spin-polarised): 88 s on 16 vCPUs (AMD EPYC).", "r²SCAN+SOC single point with density of states (13 atoms, 108 k-points, 864-point k-mesh for the density of states): 10 min on 16 vCPUs (Intel Xeon).", "Together these used 26 vCPU-hours."]}}